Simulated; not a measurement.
{"formula": "KLi2TiCl6", "space_group": "P-1", "property": "orbital make-up of the electronic states", "method": {"name": "r²SCAN+U+rVV10 (U = 1.4 eV on Ti), with Löwdin's projections of the states", "program": "our DFT code", "known_error": "In our tests on eleven compounds of Cr to Ni, VASP's U, which acts on other orbitals than our DFT code's, gave the d states 1 to 9 points more of the valence edge, in one made the lowest empty state another band's, and moved the d states' centre up by up to 0.4 eV and the anion's p down by up to 0.6 in the five where those were compared, while another choice of orbitals often changes a share by 10 to 60% of itself."}, "notes": ["Our DFT code projects the states on free atoms' orbitals, made orthogonal by Löwdin's method, and our own script averages over energy, so counts and shares are approximate.", "A shell's centre is the mean energy of the middle 80% of its filled states, over all its element's atoms, and its marks are the means around their 10% and 90% points. Its count includes its share of the bonds, so a formally empty shell has one too.", "Energies are from the valence-band top, and states are counted down to −17 eV. A shell may have gaps between its marks, so its centre is a mean and needn't be a level. Weight in a distant band can pull a mark far out, and the centre too.", "The U lowers the filled states of the shell that it acts on and raises the empty ones, so these figures depend on its size.", "The shares of the highest filled and the lowest empty state are means over any states that are degenerate with them. Those within 0.3 eV can differ, since a flatter band nearby can outweigh that state.", "The rest of the states lies in shells that aren't named, such as most elements' outer s, or in no orbital, as between the atoms. Most metals' empty p shells aren't projected on, so their neighbours' counts and shares take in part of that weight.", "The remaining notes are on the crystal's structure and ground state.", "The crystal's structure is within 0.1 Å of space group R-3.", "In our tests on five chlorides and bromides, the gap in r²SCAN with a U was up to 1.5 eV too narrow.", "r²SCAN+U+rVV10 can choose the wrong magnetic order, or give one to a crystal that really has none.", "A U can give moments to a compound with one d electron that really has none, as it does the metal SrVO₃, and VO₂, whose ions really pair.", "With a U, an order of the d orbitals can distort a crystal far more than it really does."], "caution": "The crystal's structure or ground state is in some doubt; see the notes after the results.", "values": {"filled_shells": {"K 3p": {"electrons_per_atom": 6.0, "centre_eV": -12.97, "lower_mark_eV": -13.0, "upper_mark_eV": -12.9}, "Ti 3d": {"electrons_per_atom": 2.4, "centre_eV": -2.6, "lower_mark_eV": null, "upper_mark_eV": -0.1}, "Cl 3p": {"electrons_per_atom": 5.6, "centre_eV": -3.06, "lower_mark_eV": -4.3, "upper_mark_eV": -2.0}}, "shares_within_0.3_eV_of_the_valence_band_top_percent": {"Ti 3d": 77, "Cl 3p": 21, "the rest": 2}, "shares_within_0.3_eV_of_the_conduction_band_bottom_percent": {"Ti 3d": 88, "Cl 3p": 10, "the rest": 3}, "shares_of_the_highest_filled_state_percent": {"Ti 3d": 74, "Cl 3p": 25, "the rest": 1}, "shares_of_the_lowest_empty_state_percent": {"Ti 3d": 88, "Cl 3p": 8, "the rest": 4}, "other_spins_edge_below_the_valence_band_top_eV": 1.78, "other_spins_edge_above_the_conduction_band_bottom_eV": 0.64, "top_and_bottom_have_opposite_spins": false}, "structure": {"cell": {"a": 6.247, "b": 6.259, "c": 8.135, "alpha": 67.6, "beta": 67.48, "gamma": 60.48}, "sites": [["K", "1a", 0, 0, 0], ["Li", "2i", 0.1696, 0.17, 0.4863], ["Ti", "1h", 0.5, 0.5, 0.5], ["Cl", "2i", 0.1162, 0.439, 0.6906], ["Cl", "2i", 0.242, 0.8845, 0.3102], ["Cl", "2i", 0.4365, 0.756, 0.6902]], "relaxed_in": "r²SCAN+U+rVV10 (U = 1.4 eV on Ti)", "starting_structure": "a calculated one from the Alexandria database"}, "ground_state": {"method": "r²SCAN+U+rVV10", "program": "our DFT code", "energy_above_hull_meV_per_atom": 10, "magnetic_order": "ferromagnetic", "kind_of_order_is_decided_in_this_method": false}, "notes_on_the_results": {"notes": ["Part of Ti 3d lies far down, among the s bands, which pull its lower mark down to −7.3 eV, so that isn't given as a value.", "The highest energy at which K 3p holds most of the states is −12.91 eV, and the next band begins 8.10 eV above that.", "The remaining notes are on the crystal's structure and ground state.", "The crystal's relaxation began in space group R-3 with 10 atoms in the primitive cell, and didn't keep that symmetry.", "The magnetic order is undecided, since the lowest states are too close to rank with confidence.", "The gap depends on the order: in r²SCAN+U+rVV10 and on the same k-points, another state, with opposed spins and no net moment, has a gap that is 0.15 eV wider.", "The electrons with a U may settle in several states, and this is the lowest that a search found in this cell."]}, "run_times": {"this_property": ["Our DFT code, r²SCAN+U+rVV10 single point with density of states (10 atoms, 100 k-points, 968-point k-mesh for the density of states, spin-polarised): 2.4 min on 16 vCPUs (Intel Xeon)."]}}